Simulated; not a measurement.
{"formula": "TiRh3", "space_group": "Pm-3m", "property": "sound speeds, the Debye temperature, and rough estimates of the thermal conductivity", "method": {"name": "Christoffel's equation for sound, starting from the crystal as relaxed in r²SCAN+D3", "program": "dft", "run_in": "r²SCAN+D3", "by_quantity": ["Debye temperature, longitudinal speed of sound, transverse speed of sound: r²SCAN+D3, from the elastic constants"], "in_general": "The elastic constants, from strained cells in the ground state's own method, give the speeds and the Debye temperature. Cahill's model gives the conductivity of a glass, and Slack's formula a rough one for the crystal, with no scattering calculated and the anharmonicity guessed from Poisson's ratio. In our test on 51 measured crystals, with r²SCAN's elastic constants, Slack's was typically off by a factor of 2.6, either way. The ground state's own program gives the stresses. Our own scripts fit the elastic constants to them, and apply the published formulas."}, "structure": {"cell": {"a": 3.802}, "sites": [["Ti", "1a", 0, 0, 0], ["Rh", "3c", 0, 0.5, 0.5]], "relaxed_in": "r²SCAN+D3", "starting_structure": "a measured one from the Crystallography Open Database"}, "values": {"longitudinal_sound_speed_of_a_polycrystal_in_km/s": 6.52, "shear_sound_speed_of_a_polycrystal_in_km/s": 3.68, "Debye_mean_of_the_sound_speeds_in_km/s": 4.06, "highest_sound_speed_in_any_direction_in_km/s": 6.93, "lowest_sound_speed_in_any_direction_in_km/s": 3.03, "acoustic_impedance_of_a_polycrystal_in_MRayl": 70.2, "Debye_temperature_from_the_elastic_constants_in_K": 505, "least_lattice_thermal_conductivity_at_300_K_by_Cahill's_model_in_W/(m_K)": 1.13, "lattice_thermal_conductivity_at_300_K_by_Slack's_formula_in_W/(m_K)": null}, "notes_on_the_results": {"notes": ["Sound, from the elastic constants by the DFT code's r²SCAN+D3: in a polycrystal 6.52 km/s lengthwise and 3.68 in shear, from a bulk modulus of 263 GPa, a shear modulus of 146 GPa and a density of 10.77 g/cm³. Its acoustic impedance is 70.2 MRayl.", "The three waves' speeds in km/s are 6.06, 4.20 and 4.20 along a. Over all directions they range from 3.03 to 6.93.", "Debye temperature: 505 K, from a mean speed of 4.06 km/s, which is over the single crystal's directions and weights the slowest waves most.", "Cahill's model gives 1.13 W/(m K) at 300 K for the conductivity that its lattice would have as a glass, which is roughly the least that it could have.", "In r²SCAN+D3 it is a metal, whose electrons carry and scatter heat, so Slack's estimate is left out."]}, "run_times": {"this_calculation": ["r²SCAN+D3 relaxation in a fixed cell for the elastic constants, 2 runs (4 atoms, 19×19×19 k-mesh, 1 step): 13 to 19 s each on 16 vCPUs (AMD EPYC)."]}}